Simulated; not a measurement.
{"formula": "MnPaO5", "space_group": "C2/c", "property": "electric field gradients and quadrupole couplings", "method": {"name": "r²SCAN", "program": "dft", "known_error": "In our tests on 74 crystals, none a known magnet or with a U, 83 quadrupole couplings lay typically 10% from the measured ones, but small ones can be far off, and in four salts with nearly degenerate d orbitals Fe's Mössbauer splittings were mostly 1.6 to 3 times too large."}, "notes": ["The gradients are for atoms at rest. Vzz is the tensor's principal value of largest size. A coupling is the size of eQVzz/h, for the isotope's tabulated quadrupole moment Q (Stone, IAEA, INDC(NDS)-0833, 2021). A site's number counts its element's sites in the structure's order.", "Spin–orbit coupling is left out, which can move the gradients at and beside Pa. In our tests it moved some heavy elements' by next to nothing, and Bi's in Bi₂Se₃ by over half.", "The gradients are those of the magnetic state, whose order, uneven filling of the orbitals or slight distortion can give a site a gradient or an asymmetry that the structure's symmetry forbids. Where it makes a site's atoms differ, the largest is given. An NQR line leaves out the hyperfine field of that order, which would split it.", "The remaining notes are on the crystal's structure and ground state.", "Few compounds of Pa have been made, so a missing competing phase is likelier than usual.", "Without a U, r²SCAN can turn an insulating oxide or halide with moments into a metal.", "r²SCAN can give a metal moments that are too large, or that the real one lacks, and can choose the wrong order."], "caution": "Some of these results are doubtful; see the notes after them.", "values": {"sites": {"Mn": {"Vzz_1e21_V_per_m2": -2.92, "asymmetry": 0.99, "isotope": "55Mn", "quadrupole_coupling_size_MHz": 23.3, "highest_NQR_line_MHz": 6.18}, "Pa": {"Vzz_1e21_V_per_m2": null}, "O1": {"Vzz_1e21_V_per_m2": -6.91, "asymmetry": 0.64, "isotope": "17O", "quadrupole_coupling_size_MHz": 4.28, "highest_NQR_line_MHz": 1.2}, "O2": {"Vzz_1e21_V_per_m2": 4.69, "asymmetry": 0.19, "isotope": "17O", "quadrupole_coupling_size_MHz": 2.9, "highest_NQR_line_MHz": 0.864}, "O3": {"Vzz_1e21_V_per_m2": 6.41, "asymmetry": 0.3, "isotope": "17O", "quadrupole_coupling_size_MHz": 3.97, "highest_NQR_line_MHz": 1.17}}}, "structure": {"cell": {"a": 8.557, "b": 6.289, "c": 7.311, "beta": 115.12}, "sites": [["Mn", "4a", 0, 0, 0], ["Pa", "4e", 0, 0.4534, 0.25], ["O", "4e", 0, 0.0695, 0.25], ["O", "8f", 0.0161, 0.2914, 0.9711], ["O", "8f", 0.2382, 0.0298, 0.6226]], "relaxed_in": "r²SCAN", "starting_structure": "a calculated one from the Alexandria database"}, "ground_state": {"method": "r²SCAN", "program": "dft", "energy_above_hull_meV_per_atom": 202, "magnetic_order": "ferromagnetic", "kind_of_order_is_decided_in_this_method": false}, "notes_on_the_results": {"notes": ["In 10²¹ V/m², Vzz comes out as −13.7 (asymmetry 0.88) at Pa. That isn't given as a value, since the f shell may be partly filled, and this calculation can't be relied on for which of its orbitals are filled.", "By Löwdin's projections, Mn's d orbitals hold 4.98 electrons, and dxy + dx²−y² − (dxz + dyz)/2 − dz² is −0.04, with z along the axis of Vzz. These counts move charge from anions to cations, so they compare only between sites with like neighbours, and to about 0.03 electron. A positive imbalance makes Vzz more positive, but uneven p orbitals, which aren't counted, often outweigh it.", "At O1, O2 and O3, a coarser mesh of k-points may change the gradient by up to a quarter, or by 0.04 × 10²¹ V/m² where it is small.", "Where the asymmetry is near 1, Vzz's sign and axis say little.", "The remaining notes are on the crystal's structure and ground state.", "The magnetic order is undecided, since the lowest states are too close to rank with confidence."]}, "run_times": {"this_property": ["r²SCAN single point with electric field gradients, 2 runs (14 atoms, spin-polarised): 58 s (480 k-points) and 3.2 min (1,152 k-points) on 16 vCPUs (Intel Xeon).", "r²SCAN single point (14 atoms, 576 k-points, spin-polarised): 94 s on 16 vCPUs (Intel Xeon).", "Together these used 92 vCPU-minutes."]}}